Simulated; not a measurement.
{"formula": "Fr2KScI6", "space_group": "Fm-3m", "property": "refractive index and optical absorption", "method": {"name": "r²SCAN+rVV10 by independent particles, moved to HSE06's gap, without excitons, local fields, phonons or spin–orbit coupling", "program": "dft", "known_error": "In our tests on 54 crystals with direct gaps over 1.2 eV, it missed the refractive index measured below the gap by 3% on average, while Abbe numbers were about a quarter too high, and absorption near the edge was often only half the measured."}, "notes": ["If p, d or f levels of I form a band edge, spin–orbit coupling mixes them, which can brighten a weak or forbidden transition, though not one that parity forbids.", "The onsets share the error of HSE06's gap. In our tests on 150 semiconductors to which it gave 1 to 4 eV, HSE06 missed the measured gap by 0.3 eV on average, and was up to about 1 eV too narrow in ionic ones.", "The remaining notes are on the crystal's structure and ground state.", "Nearly all the compounds of Fr from which the hull is built are copies of like elements' compounds, so a missing competing phase is likelier than usual.", "The gap of a halide in r²SCAN+rVV10 is typically 25 to 35% too narrow, by our tests.", "With spin–orbit coupling a gap in r²SCAN+rVV10 is usually too narrow, so it needn't be nearer the real one than the gap without."], "caution": "Some of these results are doubtful; see the notes after them.", "values": {"refractive_index_at_long_wavelengths": 1.89, "electronic_permittivity": 3.59, "refractive_index_at_589_nm": 1.97, "abbe_number": 16, "onset_of_direct_absorption_at_1_per_μm_eV": 3.75, "onset_above_band_gap_eV": 0.22, "onset_of_direct_absorption_at_10_per_μm_eV": 3.92, "direct_absorption_at_589_nm_per_μm": 0, "efficiency_of_an_ideal_solar_cell_0.5_μm_thick_by_direct_absorption_percent": 0.6}, "structure": {"cell": {"a": 12.28}, "sites": [["Fr", "8c", 0.25, 0.25, 0.25], ["K", "4a", 0, 0, 0], ["Sc", "4b", 0.5, 0.5, 0.5], ["I", "24e", 0.2665, 0, 0]], "relaxed_in": "r²SCAN+rVV10", "starting_structure": "a guess, made by putting other elements into another crystal's structure, with its cell estimated from like compounds, by learned potentials and a fit to DFT's volumes"}, "ground_state": {"method": "r²SCAN+rVV10", "program": "dft", "energy_above_hull_meV_per_atom": 32, "magnetic_order": "none"}, "notes_on_the_results": {"notes": ["Every transition is moved up by 0.83 eV, which makes the least direct gap 3.55 eV, as in HSE06. That is also its band gap, to within 0.02 eV.", "The transition across r²SCAN+rVV10's least direct gap, at X, is forbidden or nearly so: its Kane energy 2|p|²/m is under 0.01 eV. The first transition at that point whose mean Kane energy is 1 eV or more lies 0.45 eV higher.", "Up to 11 eV, the mean ε₂, smoothed by 0.1 eV, has 5 peaks, of which the lowest in energy and the most prominent are 3.8 at 4.1 eV, 2.8 at 5.3 eV, 5.1 at 7.3 eV and 4.2 at 9.3 eV.", "Spin–orbit coupling, which is left out, narrows the least direct gap by 0.19 eV, and may move the onsets by as much."]}, "run_times": {"this_property": ["HSE06 single point with band energies (10 atoms, 3×3×3 k-mesh, bands at 3 k-points): 18 s on 32 vCPUs (Intel Xeon).", "r²SCAN+rVV10 single point with independent-particle optics, 2 runs (10 atoms, 4×4×4 k-mesh): 54 s (1 k-point for the optics, 34 empty bands) and 4.9 min (81 empty bands, k·p interpolation between the k-points) on 4 vCPUs (Intel Xeon).", "Together these used 33 vCPU-minutes."]}}